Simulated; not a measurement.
{"fragment": "SiH4", "formula": "SiH4", "covered_by": "CH2CHCH2*, 2 in the cell, or 1.7 a nm²", "face": "NiSi(111)", "about": "Part of a network of reactions for the thermal atomic layer deposition of NiSi on itself. The slab was cut from the crystal at rev-vdW-DF2's lattice (a = 5.156, b = 3.364, c = 5.600 Å), and is 8.2 Å thick, with its lowest 57% of atoms held and Ni and Si outermost. In rev-vdW-DF2 it had the lowest surface energy, by only 1 to 3%, of 39 endings of 9 low-index faces that aren't polar, each in its smallest cell, at chemical potentials midway between those of the film's equilibria with its two neighbouring solids. In rev-vdW-DF2's tests of this slab with Cl, CO and an adatom, a finer k-mesh than the energies' moved an energy of adsorption by up to 0.01 eV (0.8%), a wider cell (where the site was the same) by 0.009 eV (0.7%), and more held layers by 0.03 eV (2.3%), where the percentages are of those energies' mean size.", "method": "Plane-wave PAW DFT in our DFT code. rev-vdW-DF2 made the structures and vibrations, from starts that learned potentials proposed, and r²SCAN+rVV10, optB88-vdW and RPBE are single points on those structures. optB88-vdW is close kin to rev-vdW-DF2, so their agreement shows little. RPBE has no dispersion, so it binds large fragments too weakly, to the slab and to each other. A star marks what is adsorbed. Energies are electronic, with no zero-point energy unless they say so. PET-MAD ran with D3 dispersion. The slab is Ni42Si48, with its lowest 51 atoms held, in a cell of 1.16 nm² by 25 Å, with a dipole correction. Its k-mesh is 2×2 shifted for structures and 3×3 shifted for energies, which are extrapolated from a Gaussian smearing of 0.2 eV. Each energy had a search for lower electronic states. rev-vdW-DF2's also tested for a magnet, and the other methods have spin only where it found one. In a bond or a structure the slab's atoms are marked (s) and the layer's (l), and z is from the slab's highest atom under the layer alone. Atoms count as bonded within 1.22 times the sum of their covalent radii plus 0.1 Å, and hollows of different stacking aren't told apart. Wavenumbers are with the slab held still, so by the reduced mass the stretch of a bond to one of its atoms is too low, by up to about half where that atom is much the lighter. The layer is held still too, so the stretch of a heavy atom's bond to one of its light atoms can be several times too low. The layer's copies are spectators, and whatever the equation names is added to them. Every structure has that same count, which stay whole on the slab but are arranged anew, and its energy is taken against the layer alone, as its own search arranged it, which needn't be the lowest way. What is added can squeeze the spectators into the rest of a small cell, which can cost more than on a wide face at this coverage. Only a metal atom that is added, bare or in a complex, may bond to spectators, and not if one of its ligands is their like. Any other bond to one counts as another species, and so as another step. Whether such a layer would form, or last at a process's temperature, isn't tested here.", "the_layer_alone_in_rev-vdW-DF2": {"copies_by_their_bonds": {"C to 1 Si (×3)": 2}}, "known_errors": ["Against 9 binding energies of H, O and small molecules on Ru, Rh and Ir, derived from measurements, the mean absolute error was 0.33 eV (29% of the mean size) in rev-vdW-DF2, 0.49 (43%) in r²SCAN+rVV10, 0.33 (29%) in optB88-vdW and 0.29 (25%) in RPBE. In rev-vdW-DF2, all of them were too strong. RPBE's error is mostly that of NH₃ and two alkanes, which it binds too weakly or not at all. In rev-vdW-DF2, 7 differences between them of over 0.2 eV (0.61 on average) were 25% off, and 100% had the right sign. So rev-vdW-DF2 missed our pass mark (0.2 eV and 25%, with differences under 50% off and 85% right in sign). Trends between faces are barely tested. No measured case had a halogen, a precursor or a large ligand, or was on Mo or a compound.", "That check is of clean faces. Among spectators only two values were checked, water's binding among O on Ru and CO's barrier to burning among O on Rh (with 0.44 of a layer, against the measured 0.5), and the mean absolute error was 0.18 eV (20% of the mean size) in rev-vdW-DF2, 0.33 (37%) in r²SCAN+rVV10, 0.18 (21%) in optB88-vdW and 0.27 (30%) in RPBE. These are too few for a pass.", "A lower arrangement may exist. A fragment that is no step's reactant has seldom had such a start.", "Of 161 random states and tops on covered faces, a search twice as long from another seed found one lower by over 0.1 eV for 29 (18%), by 1.12 eV at most, and only a higher one for 25. It found one for 1 of the 2 that had none.", "In 14 random cases with no spin in the narrower cells, VASP's r²SCAN+rVV10 gave the saddles' heights over their two ends within 0.008 eV of this program's on average (1.0% of their mean size), and 0.04 eV at worst."], "search": "The learned potential PET-MAD relaxed 56 starts, and then 40 changes to the lowest. The starts brought the free molecule down onto the layer or into a hole in it, or took its poses from the clean face, so a lower form may lie behind a barrier. Some were set aside, as it broke up (13 starts). Another learned potential relaxed the lowest again. DFT relaxed 6 of the proposed structures.", "reaction": "SiH4(g) → SiH4*", "its_energy_eV": {"covered": {"rev-vdW-DF2": -0.29, "r²SCAN+rVV10": -0.42, "optB88-vdW": -0.21, "RPBE": 0.3, "range": "0.72 eV, 236% of their mean size (0.21 eV without RPBE)", "signs": "differ, but only by RPBE's"}, "clean": {"rev-vdW-DF2": -0.27, "r²SCAN+rVV10": -0.28, "optB88-vdW": -0.31, "RPBE": 0.13}}, "rise_from_the_clean_face_eV": {"rev-vdW-DF2": -0.02, "r²SCAN+rVV10": -0.14, "optB88-vdW": 0.1, "RPBE": 0.16, "range": "0.30 eV, 286% of their mean size (0.24 eV without RPBE)", "signs": "differ"}, "entrance": "PET-MAD pressed the molecule through the layer onto the slab and lifted it off in several ways, and DFT relaxed only the highest point of the lowest one or two, with the height of its centre held and springs that keep its bonds from stretching far, which can raise it. A point whose layer then moved by over 0.8 Å is passed over, so the easiest way in may be lower. It lay 4.4 Å from the slab, and at -0.13 eV against the free molecule in rev-vdW-DF2. So no clear barrier over the gas was seen, but the potential may hide one further in.", "in_rev-vdW-DF2": {"bonded": "Si to 1 Ni and 1 Si; H to 1 Ni", "bonded_on_the_clean_face": "no bond to the slab", "bonds_to_the_slab_Å": {"Si1–Ni(s)": [2.38], "Si1–Si(s)": [2.87], "H4–Ni(s)": [1.51]}, "own_bonds_Å": {"Si1–H2": 1.5, "Si1–H3": 1.51, "Si1–H4": 1.82, "Si1–H5": 1.5}, "bader_charge_e": -0.05, "bader_charges_e": {"Si1": 2.18, "H2": -0.65, "H3": -0.64, "H4": -0.29, "H5": -0.65}, "work_function_eV": {"the_layer_alone": 4.2, "with_it": 4.25}, "wavenumbers_cm-1": "71 95 186 224 393 479 570 765 865 883 910 1817 2026 2092 2096", "to_the_nearest_spectators_Å": ["H4–C(l) 2.61", "H4–H(l) 3.46"], "structure_Å": "Si1 0.00 0.00 2.14; H2 -0.04 -1.27 2.94; H3 -1.41 0.54 2.15; H4 1.48 -0.44 1.18; H5 0.84 0.97 2.92; Ni(s) 0.66 -0.47 -0.09; Si(s) 0.18 1.78 -0.10; C(l) 3.05 -2.50 1.51; H(l) 4.00 1.86 1.77"}, "notes": ["SiH4* is bound differently on the clean face (no bond to the slab), so the two faces' values are of unlike states."], "doubts": ["Some of these results are doubtful; see the notes after them."], "notes_on_the_results": {"doubts": ["On PET-MAD 13 of 56 starts of SiH4* broke up, so it may split where it reaches the slab, as most of those starts put it in a ready hole in the layer. Its state is only the lowest that stayed whole."]}, "run_times": ["a search for a fragment's layers with the learned potential PET-MAD (154 atoms): 4,420 s on 16 vCPUs (AMD EPYC).", "anneals by molecular dynamics, and relaxations with a learned potential, and not DFT (106 atoms): 54 s on one shared H100.", "relaxations with a learned potential, and not DFT, 2 runs (106 to 111 atoms): 1 to 2 s each on one shared H100.", "rev-vdW-DF2 relaxation of a slab in our DFT code, 9 runs (106 to 111 atoms): 72 to 576 s each on 16 vCPUs (AMD EPYC, Intel Xeon).", "rev-vdW-DF2 single point on a slab in our DFT code, with a search for lower electronic states, 7 runs (106 to 111 atoms): 37 to 467 s each on 16 vCPUs (AMD EPYC, Intel Xeon).", "a search for a fragment's poses with the learned potential PET-MAD (95 atoms): 354 s on 16 vCPUs (AMD EPYC).", "a search for a fragment's poses among spectators with the learned potential PET-MAD (111 atoms): 814 s on 16 vCPUs (Intel Xeon).", "r²SCAN+rVV10 single point on a slab in our DFT code, with a search for lower electronic states, 4 runs (106 to 111 atoms): 193 to 436 s each on 16 vCPUs (AMD EPYC, Intel Xeon).", "optB88-vdW single point on a slab in our DFT code, with a search for lower electronic states, 4 runs (106 to 111 atoms): 52 to 160 s each on 16 vCPUs (AMD EPYC, Intel Xeon).", "RPBE single point on a slab in our DFT code, with a search for lower electronic states, 4 runs (106 to 111 atoms): 40 to 72 s each on 16 vCPUs (AMD EPYC, Intel Xeon).", "rev-vdW-DF2 force constants of an adsorbate by finite differences in our DFT code (111 atoms): 598 s on 16 vCPUs (Intel Xeon).", "rev-vdW-DF2 relaxation with a molecule's height held in our DFT code, with the learned potential PET-MAD choosing the steps, 2 runs (111 atoms): 50 to 138 s each on 16 vCPUs (AMD EPYC, Intel Xeon)."]}